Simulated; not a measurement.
{"formula": "Tl2Ce2PaS6", "space_group": "C2/m", "property": "orbital make-up of the electronic states", "method": {"name": "r²SCAN+rVV10, with Löwdin's projections of the states", "program": "our DFT code", "known_error": "In our tests on 61 crystals, our DFT code and VASP agreed within 0.05 eV on a centre and 1 point on a share nine times in ten, but another choice of orbitals often changes a share by 10 to 60% of itself, and typically moves a centre by 0.1 eV, or by 0.3 for an early metal's d and 0.7 for a metal's p."}, "notes": ["Our DFT code projects the states on free atoms' orbitals, made orthogonal by Löwdin's method, and our own script averages over energy, so counts and shares are approximate.", "A shell's centre is the mean energy of the middle 80% of its filled states, over all its element's atoms, and its marks are the means around their 10% and 90% points. Its count includes its share of the bonds, so a formally empty shell has one too.", "Energies are from the valence-band top, and states are counted down to −12 eV, or −17 for Tl 6s, Tl 6p, Ce 5d, Pa 6d and S 3p. A shell may have gaps between its marks, so its centre is a mean and needn't be a level. Weight in a distant band can pull a mark far out, and the centre too.", "In reality the 5f states of Pa are much changed by spin–orbit coupling and by correlation, which are left out, so their figures are only a rough guide.", "The shares of the highest filled and the lowest empty state are means over any states that are degenerate with them. Those within 0.3 eV can differ, since a flatter band nearby can outweigh that state.", "The rest of the states lies in shells that aren't named, such as most elements' outer s, or in no orbital, as between the atoms. Most metals' empty p shells aren't projected on, so their neighbours' counts and shares take in part of that weight.", "The d shells of Ce and Pa are wide enough to take in part of the neighbours' states, so their weight in the filled states can be too high.", "These states are calculated without spin–orbit coupling, which would split Ce 4f and Tl 6p, and could mix or swap the make-up of the band edges.", "The remaining notes are on the crystal's structure and ground state.", "Few compounds of Pa have been made, so a missing competing phase is likelier than usual.", "r²SCAN leaves the 4f electron of trivalent Ce at the Fermi level, which can make an insulator a metal. A partly filled 4f shell has several states in r²SCAN, and a calculation can end in one that is up to 0.1 eV per atom above the lowest.", "A partly filled 5f shell has several states in r²SCAN, and a calculation can end in one that is up to 0.1 eV per atom above the lowest, with another gap and another ranking of the magnetic orders.", "r²SCAN puts the filled 5f levels of protactinium too high and the empty ones too low, so the real gap may be much wider than r²SCAN's.", "The ground state's two gaps alone don't show whether spin–orbit coupling has inverted the bands.", "With spin–orbit coupling a gap in r²SCAN+rVV10 is usually too narrow, unless the bands are inverted, so it needn't be nearer the real one than the gap without.", "r²SCAN+rVV10 can choose the wrong magnetic order, or give one to a crystal that really has none."], "caution": "The crystal's structure or ground state is in some doubt; see the notes after the results.", "values": {"filled_shells": {"Tl 6s": {"electrons_per_atom": 1.9, "centre_eV": -5.51, "lower_mark_eV": -6.8, "upper_mark_eV": -2.3}, "Tl 6p": {"electrons_per_atom": 0.8, "centre_eV": null, "lower_mark_eV": null, "upper_mark_eV": -3.0}, "Ce 5d": {"electrons_per_atom": 1.7, "centre_eV": null, "lower_mark_eV": null, "upper_mark_eV": -2.8}, "Ce 4f": {"electrons_per_atom": 1.2, "centre_eV": -0.6, "lower_mark_eV": -2.8, "upper_mark_eV": -0.3}, "Pa 6d": {"electrons_per_atom": 2.4, "centre_eV": null, "lower_mark_eV": null, "upper_mark_eV": -3.1}, "Pa 5f": {"electrons_per_atom": 1.8, "centre_eV": -1.37, "lower_mark_eV": -3.5, "upper_mark_eV": 0.0}, "S 3p": {"electrons_per_atom": 4.5, "centre_eV": -3.47, "lower_mark_eV": -4.7, "upper_mark_eV": -2.5}}, "shares_within_0.3_eV_of_the_valence_band_top_percent": {"Pa 5f": 69, "Ce 4f": 27, "Ce 5d": 2, "S 3p": 1, "Tl 6p": 1, "the rest": 1}, "shares_within_0.3_eV_of_the_conduction_band_bottom_percent": {"Ce 4f": 70, "Pa 5f": 15, "Ce 5d": 6, "Pa 6d": 3, "Tl 6p": 3, "S 3p": 1, "the rest": 2}, "shares_of_the_highest_filled_state_percent": {"Pa 5f": 90, "Ce 4f": 9}, "shares_of_the_lowest_empty_state_percent": {"Ce 4f": 42, "Pa 5f": 34, "Ce 5d": 12, "Tl 6p": 9, "S 3p": 1, "the rest": 2}, "other_spins_edge_below_the_valence_band_top_eV": 1.73, "other_spins_edge_above_the_conduction_band_bottom_eV": 0.27, "top_and_bottom_have_opposite_spins": false}, "structure": {"cell": {"a": 7.221, "b": 12.455, "c": 7.737, "beta": 108.28}, "sites": [["Tl", "4g", 0, 0.1689, 0], ["Ce", "4h", 0, 0.3343, 0.5], ["Pa", "2c", 0, 0, 0.5], ["S", "4i", 0.2484, 0, 0.2963], ["S", "8j", 0.2262, 0.1615, 0.6997]], "relaxed_in": "r²SCAN+rVV10", "starting_structure": "a calculated one from the Alexandria database"}, "ground_state": {"method": "r²SCAN+rVV10", "program": "our DFT code", "energy_above_hull_meV_per_atom": 71, "magnetic_order": "ferromagnetic", "kind_of_order_is_decided_in_this_method": false}, "notes_on_the_results": {"notes": ["Part of Tl 6p lies far down, among the s bands, which pull its lower mark down to −13.0 eV, and can pull its centre too, which comes out at −5.18 eV, so neither is given as a value.", "Part of Ce 5d lies far down, among the s bands, which pull its lower mark down to −12.8 eV, and can pull its centre too, which comes out at −4.72 eV, so neither is given as a value.", "Part of Pa 6d lies far down, among the s bands, which pull its lower mark down to −13.3 eV, and can pull its centre too, which comes out at −5.48 eV, so neither is given as a value.", "The remaining notes are on the crystal's structure and ground state.", "The ground state's moments on protactinium are the spins alone, without the orbital moments that spin–orbit coupling brings. The real moments on protactinium, and their order, may be quite different, or they may vanish.", "The magnetic order is undecided, since the lowest states are too close to rank with confidence."]}, "run_times": {"this_property": ["Our DFT code, r²SCAN+rVV10 single point with density of states (11 atoms, 100 k-points, 648-point k-mesh for the density of states, spin-polarised): 2.5 min on 16 vCPUs (Intel Xeon)."]}}